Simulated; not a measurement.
{"formula": "BiClF2", "space_group": "Cmcm", "property": "electric field gradients and quadrupole couplings", "method": {"name": "r²SCAN+rVV10", "program": "dft", "known_error": "In our tests on 74 crystals, 83 quadrupole couplings of various elements lay typically 10% from the measured ones, and within 25% four times in five, though small ones can be far off."}, "notes": ["The gradients are for atoms at rest. Vzz is the tensor's principal value of largest size. A coupling is the size of eQVzz/h, for the isotope's tabulated quadrupole moment Q (Stone, IAEA, INDC(NDS)-0833, 2021, and for Bi arXiv:2503.19488). The gradients are calculated with harder PAW data than usual, which can change the gradients at elements other than Bi by about a tenth.", "Spin–orbit coupling is left out, which can move the gradients at and beside Bi. In our tests it moved some heavy elements' by next to nothing, and Bi's in Bi₂Se₃ by over half.", "The remaining notes are on the crystal's structure and ground state.", "Without spin–orbit coupling, the gap in r²SCAN+rVV10 of a compound of Pb, Bi or Po can be far wider than the real one, as it is in PbTe and Bi₂Te₃.", "With spin–orbit coupling a gap in r²SCAN+rVV10 is usually too narrow, so it needn't be nearer the real one than the gap without."], "caution": "The crystal's structure or ground state is in some doubt; see the notes after the results.", "structure": {"cell": {"a": 3.867, "b": 9.882, "c": 7.103}, "sites": [["Bi", "4c", 0, 0.2577, 0.25], ["Cl", "4c", 0, 0.5469, 0.25], ["F", "8f", 0, 0.1762, 0.5661]], "relaxed_in": "r²SCAN+rVV10", "starting_structure": "a calculated one, made by putting other elements into a structure from the Materials Project or the Crystallography Open Database and relaxing it with the learned potential PET-OMat"}, "values": {"sites": {"Bi": {"Vzz_1e21_V_per_m2": 7.64, "asymmetry": 0.6, "Vzz_axis": "along c", "isotope": "209Bi", "quadrupole_coupling_size_MHz": 77.9, "highest_NQR_line_MHz": 12.6}, "Cl": {"Vzz_1e21_V_per_m2": -11.4, "asymmetry": 0.59, "isotope": "35Cl", "quadrupole_coupling_size_MHz": 22.5, "highest_NQR_line_MHz": 11.9}, "F": {"Vzz_1e21_V_per_m2": -5.61, "asymmetry": 0.28}}}, "ground_state": {"method": "r²SCAN+rVV10", "program": "dft", "energy_above_hull_meV_per_atom": 14, "magnetic_order": "none"}, "notes_on_the_results": {"notes": ["By Löwdin's projections, Bi's p orbital along the axis of Vzz holds 0.42 electrons, and the two across it 0.49 each on average. These counts move charge from anions to cations, so they compare only between sites with like neighbours, and to about 0.03 electron. In our tests an imbalance of under 0.2 electron followed the gradient poorly.", "The remaining notes are on the crystal's structure and ground state.", "The crystal's strongest bonds, judged by their lengths, formed layers before its relaxation, and now form a three-dimensional network."]}, "run_times": {"this_property": ["r²SCAN+rVV10 single point with electric field gradients (8 atoms, 288 k-points, 800 eV cutoff): 47 s on 4 vCPUs (Intel Xeon).", "r²SCAN+rVV10 single point (8 atoms, 288 k-points): 28 s on 4 vCPUs (Intel Xeon).", "Together these used 5.0 vCPU-minutes."]}}